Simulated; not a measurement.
{"reaction": "NCl → N + Cl", "what": "Loss of Cl from nitrogen monochloride as a radical, in the gas", "about": "Each species is calculated as one uncharged molecule in vacuum, in its lowest form found, whatever its form in a real solid, liquid or vapour. Molecules are chosen to fill series, and some have never been made.", "series": ["Loss of Cl from MCl as a radical, in the gas", "Loss of X from NX as a radical, in the gas", "Loss of Cl from NClₙ as a radical, in the gas"], "method": {"program": "The DFT code, in Gaussian basis sets, with all electrons and scalar relativity (X2C).", "structures": "Shapes, conformers and spins were searched with the learned potential OrbMol-v2. The lowest few of each spin were then relaxed in PBE0-D3(BJ), which also gave the harmonic vibrations. That used x2c-TZVPPall on C and H, and the energies' basis on other atoms.", "energies": "Single points on those structures, each with a search for lower electronic states, in x2c-TZVPPall (quadruple zeta from K on) with added diffuse functions, and with no counterpoise correction. Open shells are unrestricted, and so is a singlet where that lowers it. Each species has the spin that is lowest in ωB97M-V, which is the main method. ωB97M(2) is a double hybrid.", "CCSD(T)": "On restricted Hartree–Fock orbitals, in x2c-TZVPPall, plus MP2's change on going to x2c-QZVPPall with added diffuse functions. Hf to Hg instead have cc-pwCVTZ-PP and cc-pwCVQZ-PP, with core potentials. The valence is correlated, with any shells just under it, and the rest is frozen. It isn't extrapolated to a complete basis.", "thermal_terms": "An ideal gas at 1 bar, of rigid rotors with PBE0-D3(BJ)'s unscaled harmonic vibrations. The entropy of modes under about 100 cm⁻¹ is damped by Grimme's formula. Only one conformer counts, so entropies and free energies of floppy molecules are rough. All the methods share these terms, and the spin–orbit shift.", "charges_and_bond_orders": "Intrinsic charges and spin populations come from the DFT code's own form of intrinsic atomic orbitals, and bond orders are Wiberg–Mayer indices in similar orbitals.", "spin_orbit_coupling": "Only degenerate radicals' first-order lowering is counted, from their PBE0 orbitals, or for a free atom from the DFT code's built-in PBE atom."}, "check_against_measurements": "This reaction counts as unchecked, as the check had too few cases like it. On 36 measured main-group bond enthalpies (nearly all to H, halogens or alkyls, and none of them to Ga or In), ωB97M-V is off by a mean of 10 kJ/mol (3.1%), and passes the marks that were set beforehand.", "check_of_the_search": "Of 139 random reactions that were searched again, with 2.5 times the effort and other random starts, 0 of 263 species and 2 of 32 saddles came out over 4 kJ/mol lower. The largest fall in a barrier was 41 kJ/mol (13%). The reaction enthalpies moved by a mean of 0.1 kJ/mol (0.04%). That leaves out 1 whose repeat hadn't ended.", "doubts": ["Some of these results are doubtful; see the notes after them."], "products_less_reactants": {"enthalpy_at_298_K_kJ_per_mol": {"ωB97M-V": 277.6, "PBE0-D3(BJ)": 293.7, "r²SCAN-D4": 294.8, "ωB97M(2)": 259.3, "CCSD(T)": 251.8}, "agreement": "The 5 values agree on its sign. They span 43 kJ/mol, or 15% of ωB97M-V's.", "its_parts_kJ_per_mol": {"ωB97M-V electronic energy": 282.7, "spin–orbit shift": -3.6, "PBE0-D3(BJ) zero-point energy": -5.1, "heating to 298 K": 3.6}, "PBE0-D3(BJ)_entropy_at_298_K_J_per_mol_K": 95, "ωB97M-V_Gibbs_energy_at_1_bar_kJ_per_mol": {"298 K": 249, "500 K": 230, "700 K": 209}, "D3(BJ)_dispersion's_part_of_PBE0's_value_kJ_per_mol": 1.5}, "the_broken_bond_in_PBE0-D3(BJ)": {"ligand": "Cl", "distances_Å": {"N–Cl": 1.604}, "bond_order": 1.53, "relaxed_force_constant_N_per_m": 438, "ligand's_intrinsic_charge_e": 0.29, "ligand's_Bader_charge_e": 0.2, "electronic_energy_to_part_the_unrelaxed_fragments_kJ_per_mol": 299, "their_relaxation_afterwards_kJ_per_mol": {"the rest": 0, "the ligand": 0}}, "ceilings_on_the_rate": {"method": "A rough ceiling, as no path was searched: the equilibrium constant, times the rate at which the two products would rejoin if every collision of hard spheres 5 Å across did so, and at most kT/h. A barrier to rejoining, a change of spin or the need to line up makes the real rate lower, perhaps by powers of ten. It's the forward rate alone, in the high-pressure limit, so a small molecule at a reactor's pressure can be far slower, and a surface far faster. The rates aren't checked against measurements, and an error of 10 kJ/mol changes one 8-fold at 300 °C. The methods share their entropies, whose error can be tenfold too, and isn't in the spread.", "200 °C": {"log10_of_the_rate_per_s": {"ωB97M-V": -15.6, "PBE0-D3(BJ)": -17.3, "r²SCAN-D4": -17.5, "ωB97M(2)": -13.5, "CCSD(T)": -12.7}, "spread_across_methods_in_powers_of_ten": 4.7, "in_ωB97M-V": {"set_by": "the products' parting", "ΔH_kJ_per_mol": 279, "log10_of_the_prefactor_of_exp(−ΔH/RT)_per_s": 15.3}}, "300 °C": {"log10_of_the_rate_per_s": {"ωB97M-V": -10.2, "PBE0-D3(BJ)": -11.7, "r²SCAN-D4": -11.8, "ωB97M(2)": -8.5, "CCSD(T)": -7.9}, "spread_across_methods_in_powers_of_ten": 3.9, "in_ωB97M-V": {"set_by": "the products' parting", "ΔH_kJ_per_mol": 280, "log10_of_the_prefactor_of_exp(−ΔH/RT)_per_s": 15.3}}, "400 °C": {"log10_of_the_rate_per_s": {"ωB97M-V": -6.4, "PBE0-D3(BJ)": -7.7, "r²SCAN-D4": -7.8, "ωB97M(2)": -5.0, "CCSD(T)": -4.4}, "spread_across_methods_in_powers_of_ten": 3.3, "in_ωB97M-V": {"set_by": "the products' parting", "ΔH_kJ_per_mol": 281, "log10_of_the_prefactor_of_exp(−ΔH/RT)_per_s": 15.4}}}, "species": [{"species": "NCl", "name": "nitrogen monochloride", "formula": "ClN", "spin": "triplet", "⟨S²⟩_in_ωB97M-V": 2.01, "spins_tried": ["singlet", "triplet"], "starts_relaxed": {"by the learned potential": 18, "by DFT, until clearly higher": 2}, "in_PBE0-D3(BJ)": {"bonds_to_the_centre": [{"ligand": "Cl", "count": 1, "distances_Å": {"N–Cl": 1.604}, "bond_order": 1.53, "relaxed_force_constant_N_per_m": 438, "ligand's_intrinsic_charge_e": 0.29}], "centre's_charge_e": {"intrinsic": -0.29, "Bader": -0.2}, "centre's_intrinsic_spin_population": 1.73, "dipole_moment_D": 1.14, "highest_filled_level_eV": -8.19, "orbital_gap_eV": 5.48, "zero_point_energy_kJ_per_mol": 5.1, "entropy_at_298_K_J_per_mol_K": 224, "strongest_harmonic_infrared_bands_[cm⁻¹,km/mol]": [[860, 54]], "atoms_Å": "N 0.000 0.000 0.000; Cl -0.030 0.761 1.412"}}, {"species": "N", "name": "nitrogen atom", "formula": "N", "spin": "quartet", "⟨S²⟩_in_ωB97M-V": 3.753, "spins_tried": ["doublet", "quartet"], "in_PBE0-D3(BJ)": {"centre's_intrinsic_spin_population": 3.0, "dipole_moment_D": 0.0, "highest_filled_level_eV": -10.2, "orbital_gap_eV": 7.87, "zero_point_energy_kJ_per_mol": 0.0, "entropy_at_298_K_J_per_mol_K": 153, "atoms_Å": "N 0.000 0.000 0.000"}}, {"species": "Cl", "name": "chlorine atom", "formula": "Cl", "smiles": "[Cl]", "spin": "doublet", "⟨S²⟩_in_ωB97M-V": 0.752}], "notes_on_the_results": {"doubts": ["ωB97M-V's reaction energy is 26 kJ/mol above CCSD(T)'s 257 (both electronic), so the main value is unsure."]}, "run_times": ["search over shapes, conformers and spins, with the learned potential OrbMol-v2 (2 atoms): 10 s on 4 vCPUs (AMD EPYC).", "PBE0-D3(BJ) relaxations and vibrations, in the DFT code, 3 runs (1 to 2 atoms): 5 to 20 s each on 4 vCPUs (AMD EPYC, Intel Xeon).", "single points in four functionals, with PBE0's charges and bond orders, in the DFT code, 3 runs (1 to 2 atoms): 7 to 9 s each on 4 vCPUs (AMD EPYC, Intel Xeon).", "CCSD(T) in a triple-zeta basis, and MP2 in a quadruple-zeta one, in the DFT code, 3 runs (1 to 2 atoms): 4 to 6 s each on 4 vCPUs (AMD EPYC).", "PBE0-D3(BJ) single points of the two unrelaxed fragments, in the DFT code (1 atoms): 5 s on 4 vCPUs (AMD EPYC)."]}